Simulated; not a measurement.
{"formula": "NiSeO3·2H2O", "space_group": "P2_1/c", "property": "magnetic ordering temperature, exchange couplings and magnons", "method": {"name": "r²SCAN+U (U = 2.4 eV on Ni) fit to collinear orders' energies, with a classical Monte Carlo", "program": "The DFT code and UppASD 6.0.2", "known_error": "On oxides and fluorides with a U it was mostly too low, and came within a quarter of the measured ordering temperature for 7 of 9 in our first test but only 1 of 11 in a second, where it gave 0.1 to 2 times the measured one, and it was far too high for a ferromagnetic iodide."}, "notes": ["These values belong to the calculated collinear order, which may well not be the real one, and another order would have others.", "The couplings are from the energies of collinear orders, with the relaxed crystal held. 20 runs were made, in cells of up to 88 atoms. The k-meshes have 12 to 24 points.", "The model leaves out anisotropy, which can hold a collinear order against a small gain.", "The Curie–Weiss temperature is much rougher than an ordering temperature, and can have the wrong sign where couplings compete.", "A coupling's neighbours are the number of such pairs that an atom of its first site has, on average.", "With the same couplings, quantum spins S would have mean-field and Curie–Weiss temperatures (S + 1)/S times as large as these classical ones.", "With a U the couplings and magnons may still be too strong. Classical spins order too low, which can hide that in the temperature.", "The remaining notes are on the crystal's structure and ground state.", "In our tests on oxides of divalent Mn or Ni, the gap in r²SCAN with a U was mostly too narrow, by up to 1.8 eV.", "r²SCAN+U can choose the wrong magnetic order, or give one to a crystal that really has none."], "caution": "Some of these results are doubtful; see the notes after them.", "values": {"neel_temperature_K": null, "mean_field_temperature_K": null, "curie_weiss_temperature_K": -15, "model_keeps_the_order": false, "magnon_bandwidth_meV": null, "mean_spins_with_what_they_induce_μB": {"Ni": 2.0}, "chief_couplings": [{"pair": "Ni–Ni", "distance_Å": 3.11, "neighbours": 1, "spins": "opposed", "J_meV": 0.29}, {"pair": "Ni–Ni", "distance_Å": 4.95, "neighbours": 2, "spins": "parallel", "J_meV": 0.05}, {"pair": "Ni–Ni", "distance_Å": 5.09, "neighbours": 1, "spins": "parallel", "J_meV": -0.68}, {"pair": "Ni–Ni", "distance_Å": 5.68, "neighbours": 2, "spins": "opposed", "J_meV": -0.76}, {"pair": "Ni–Ni", "distance_Å": 5.95, "neighbours": 2, "spins": "opposed", "J_meV": -0.58}, {"pair": "Ni–Ni", "distance_Å": 6.45, "neighbours": 2, "spins": "opposed", "J_meV": -0.47}]}, "structure": {"cell": {"a": 6.449, "b": 8.712, "c": 9.097, "beta": 125.31}, "sites": [["Ni", "4e", 0.1679, 0.1374, 0.0193], ["H", "4e", 0.0799, 0.1317, 0.6423], ["H", "4e", 0.308, 0.0758, 0.6332], ["H", "4e", 0.3049, -0.0164, 0.2969], ["H", "4e", 0.43, 0.1481, 0.3742], ["Se", "4e", 0.2349, 0.6528, 0.3363], ["O", "4e", 0.0902, 0.6715, 0.7641], ["O", "4e", 0.1402, 0.5935, 0.4692], ["O", "4e", 0.1578, 0.1408, 0.5765], ["O", "4e", 0.4078, 0.0642, 0.292], ["O", "4e", 0.4591, 0.2009, 0.0009]], "relaxed_in": "r²SCAN+U (U = 2.4 eV on Ni)", "starting_structure": "a measured one from the Crystallography Open Database"}, "ground_state": {"method": "r²SCAN+U", "program": "dft", "energy_above_hull_meV_per_atom": 0, "magnetic_order": "antiferromagnetic"}, "notes_on_the_results": {"notes": ["They are fitted to E = −Σ J e·e over pairs of unit vectors, so a positive J favours parallel spins. There are 7 couplings, out to 6.4 Å, which take in those of longer bonds. Of the couplings, 1 is too small to tell from none, and taken as none. The fit misses the energies by 0.05 meV per spin, where those energies span 3.3 meV per spin. So large a misfit could hide weak couplings that matter, so the results are rough.", "All of one atom's couplings add up to: Ni +2.73 meV. In such a sum each counts as positive where it favours this order. In the model, parallel spins lie 3.3 meV per spin above this order, with the structure held.", "Cooled in UppASD, the model ends in a spiral or canted state, 0.11 meV per spin below this order. That gain is 7.3% of the cooled state's energy. In that state the Ni–Ni pairs at 5.09 Å that are parallel in this order have a mean cosine of −0.05, and the Ni–Ni pairs at 5.95 Å that are opposed in this order have a mean cosine of −0.55.", "In a classical Monte Carlo (UppASD) the cooled state orders at 5.4 K, against 11 K in mean field. Since that state isn't the collinear order that was calculated, neither of its temperatures is given as a value.", "The remaining notes are on the crystal's structure and ground state.", "In rougher runs, whose k-points may differ, another magnetic order lies only 1.8 meV per Ni above the one that is given, and has a gap in r²SCAN+U that is about 0.4 eV narrower."]}, "run_times": {"this_property": ["r²SCAN+U single point, 20 runs (spin-polarised): from 20 s to 35 s (both of those: 88 atoms, 12 k-points) on 16 vCPUs (AMD EPYC), summing to 8.6 min.", "UppASD, classical Heisenberg Monte Carlo temperature scan with the model's ground state (8 spins and 40 couplings per cell, supercells of some thousands of spins): 67 s on 16 vCPUs (AMD EPYC).", "Together these used 2.6 vCPU-hours."]}}